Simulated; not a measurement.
{"formula": "C", "space_group": "Fd-3m", "property": "point defect", "of": {"defect": "interstitial O"}, "method": {"name": "HSE06 supercell at one k-point, with the atoms relaxed from where r²SCAN left them after a search in PBEsol, and corrected for its size, with r²SCAN's changes of energy in a larger supercell of 280 atoms", "program": "VASP 6.6.1, with our DFT code for the band gap and the permittivities, and pydefect 0.10.1 for the correction", "known_error": "This sort of defect wasn't checked systematically, but donors' levels deeper than 0.1 eV were 0.3 eV from measured ones on average, and anion vacancies' 0.5 eV; those tests had no larger supercell and no relaxation in the hybrid. This method failed a later check on impurities of many sorts, though it would have passed without the cases in Ge. It missed 11 of 52 measured levels, and we allowed at most a fifth. With each missed one put at a band edge, it was off by 17% of the gap on average, and a guess of mid-gap by 24%. That leaves out 54 more, which it hadn't settled or hadn't been run for. Of the 33 in hosts other than Ge it missed 2, and was off by 9%, against that guess's 24%."}, "notes": ["Charges from 0 to −2 were calculated, in a supercell of 128 atoms whose images lie 10.1 Å apart. There, at one mean-value k-point, away from Γ, VASP relaxed six defect structures with PBEsol, and then, with r²SCAN, the best at each charge that the defect held. A relaxation stops, often at its first step in the second functional, once it is predicted to gain under 4 meV more in the first or 8 meV in the second, and that gain is counted. One that runs out of steps may have up to 50 meV left. The size correction (after Kumagai and Oba) uses a static permittivity of 5.8.", "Only its likeliest places were calculated, so a lower one may have been missed. Only the nearest neighbours are listed, so longer bonds may be left out.", "The remaining notes are on the crystal's structure and ground state.", "A real form can lie above another if it is made at high pressure or temperature. DFT can also misrank two forms, as r²SCAN puts rutile above anatase, and hcp Co above bcc.", "The gap in r²SCAN is typically 20 to 30% too narrow, by our tests."], "caution": "Some of these results are doubtful; see the notes after them.", "structure": {"origin_choice": 2, "cell": {"a": 3.56}, "sites": [["C", "8a", 0.125, 0.125, 0.125]], "relaxed_in": "r²SCAN", "starting_structure": "a measured one from the Crystallography Open Database"}, "values": {"host_band_gap_eV": 5.3, "stable_charges": [0], "further_charges_may_be_stable": true, "transition_levels": []}, "ground_state": {"method": "r²SCAN", "program": "our DFT code", "energy_above_hull_meV_per_atom": 113, "magnetic_order": "none"}, "notes_on_the_results": {"notes": ["VASP then relaxed the perfect cell and one of the defect's structures in HSE06, on the same lattice. The perfect cell's atoms hardly moved. The valence-band top is the perfect cell's highest level, moved by r²SCAN's step from its k-point to the true top, and the gap of 5.3 eV is HSE06's by our DFT code.", "With r²SCAN, VASP also relaxed the states that are stable or nearly so in a larger supercell, of 280 atoms whose images lie 12.8 Å apart, and corrected them likewise. That changed their energies by −0.13 eV at 0. HSE06 wasn't run in that cell, and its energies at those charges are given the same changes.", "The defect is neutral at every Fermi level, with no level found in the gap. No positive state was found to be stable in the gap. No negative state was found to be stable in the gap.", "Counting from the valence-band top, the study from r²SCAN's energies, in the same gap, has no level in the gap.", "At a charge of 0, it has 2 C at 1.27 Å.", "The defect's own relaxation in HSE06 gained 0.01 eV at 0.", "No run was made at a positive charge, since the search stops where PBEsol shows no level of the defect's own for more holes, so such a state isn't ruled out.", "HSE06 often makes so wide a gap too narrow, by a few tenths of an eV or, in the widest, by over 2 eV, so levels may lie further from one edge or both than is given, and one just inside the true gap may be missed.", "The functionals r²SCAN, HSE06 and DD-RSH-CAM agree that this defect stays neutral, with no donor or acceptor level. Further charges may be stable in each. These results aren't independent: each hybrid starts from r²SCAN's structures and spins and tries no other charge, and r²SCAN takes HSE06's band edges.", "Across a series of dopants between the atoms in this crystal, r²SCAN, HSE06 and DD-RSH-CAM mostly agree on the trend of the levels that all three give as values. Among 16 dopants, 144 pairs of those levels have the same charges and lie at least 5% of the gap apart in some functional, and all three put 138 of these pairs in the same order. That leaves out any level that one of them doesn't settle, on which they may agree less. On whether a dopant can turn positive, negative, both or neither anywhere in the gap, they agree for 16 of the 16 whose stable charges all three give.", "The remaining notes are on the crystal's structure and ground state.", "Another structure of this formula, a measured one (COD 1200018) in space group R-3m, whose strongest bonds, judged by their lengths, form layers, lies 113 meV per atom below the crystal."]}, "run_times": {"this_property": ["Our DFT code, r²SCAN single point (2 atoms, 9×9×9 k-mesh): 3 s on 4 vCPUs (AMD EPYC).", "Our DFT code, HSE06 single point with band energies (2 atoms, 432 k-points, bands at 2 k-points): 3 s on 16 vCPUs (Intel Xeon).", "Our DFT code, r²SCAN single point with band energies (2 atoms, 12×12×12 k-mesh, bands at 4 k-points): 2 s on 4 vCPUs (AMD EPYC).", "Our DFT code, r²SCAN DFPT Γ-point phonons, permittivity and Born charges with their ground state (2 atoms, 9×9×9 k-mesh, further k-points of its own for the field's response): 4 s on 4 vCPUs (AMD EPYC).", "pydefect, finite-size charge corrections, 2 runs: 2 s each on 4 vCPUs.", "Its runs, timed or not, include those on the perfect crystal, and the semilocal search for the defect's structures."]}}